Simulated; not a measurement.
{"formula": "HgIn4I2Br2", "space_group": "C2/m", "property": "Bader charges", "method": {"name": "r²SCAN+rVV10, with Bader's analysis of the density", "program": "our DFT code", "known_error": "In our tests on over 100 crystals, our DFT code's and VASP's mean charges of an element differed by 0.01 e in the median, and by about 0.3 e at most, in perchlorates, where our DFT code's match a calculation with all the electrons."}, "notes": ["A Bader charge is not an oxidation state: in a salt it's usually smaller, and in an alloy it also counts how the atoms share the space.", "Our own script averages the atoms' charges, and gives any maximum of the density on a bond between two like atoms of a non-metal or metalloid to those atoms.", "The values leave out spin–orbit coupling.", "The remaining notes are on the crystal's structure and ground state.", "With spin–orbit coupling a gap in r²SCAN+rVV10 is usually too narrow, so it needn't be nearer the real one than the gap without."], "caution": "The crystal's structure or ground state is in some doubt; see the notes after the results.", "structure": {"cell": {"a": 20.469, "b": 4.67, "c": 6.525, "beta": 103.59}, "sites": [["Hg", "2a", 0, 0, 0], ["In", "4i", 0.2592, 0, 0.3122], ["In", "4i", 0.4596, 0, 0.252], ["I", "4i", 0.1101, 0, 0.5337], ["Br", "4i", 0.3271, 0, 0.9415]], "relaxed_in": "r²SCAN+rVV10", "starting_structure": "a calculated one from the Alexandria database"}, "values": {"mean_charges_e": {"Hg": -0.13, "In": 0.65, "I": -0.57, "Br": -0.67}, "mean_basin_volumes_Å3": {"Hg": 33.8, "In": 26.8, "I": 44.0, "Br": 37.0}}, "ground_state": {"method": "r²SCAN+rVV10", "program": "our DFT code", "energy_above_hull_meV_per_atom": 34, "magnetic_order": "none"}, "notes_on_the_results": {"notes": ["The remaining notes are on the crystal's structure and ground state.", "In r²SCAN+rVV10, a gap as narrow as this crystal's is often half the real one, or less."]}, "run_times": {"this_property": ["Our DFT code, r²SCAN+rVV10 single point with Bader charges (9 atoms, 128 k-points): 53 s on 4 vCPUs (Intel Xeon)."]}}